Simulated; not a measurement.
{"formula": "Rb3BP2", "space_group": "C2/c", "property": "Bader charges", "method": {"name": "r²SCAN+rVV10, with Bader's analysis of the density", "program": "our DFT code", "known_error": "In our tests on over 100 crystals, our DFT code's and VASP's mean charges of an element differed by 0.01 e in the median, and by about 0.3 e at most, in perchlorates, where our DFT code's match a calculation with all the electrons."}, "notes": ["A Bader charge is not an oxidation state: in a salt it's usually smaller, and in an alloy it also counts how the atoms share the space.", "Our own script averages the atoms' charges, and gives any maximum of the density on a bond between two like atoms of a non-metal or metalloid to those atoms.", "The remaining notes are on the crystal's structure and ground state.", "The gap in r²SCAN+rVV10 is typically 20 to 30% too narrow, by our tests."], "values": {"mean_charges_e": {"Rb": 0.77, "B": -1.14, "P": -0.58}, "mean_basin_volumes_Å3": {"Rb": 29.8, "B": 18.3, "P": 40.5}}, "structure": {"cell": {"a": 9.472, "b": 9.154, "c": 9.412, "beta": 110.79}, "sites": [["Rb", "4e", 0, 0.1545, 0.25], ["Rb", "8f", 0.2069, 0.4493, 0.9836], ["B", "4e", 0, 0.7829, 0.25], ["P", "8f", 0.1221, 0.22, 0.6447]], "relaxed_in": "r²SCAN+rVV10", "starting_structure": "a measured one from the Crystallography Open Database"}, "ground_state": {"method": "r²SCAN+rVV10", "program": "our DFT code", "energy_above_hull_meV_per_atom": 0, "magnetic_order": "none"}, "run_times": {"this_property": ["Our DFT code, r²SCAN+rVV10 single point with Bader charges (12 atoms, 96 k-points): 7 s on 16 vCPUs (AMD EPYC)."]}}